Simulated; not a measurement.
{"material": "amorphous Ge₃₂Sb₂₆Te₂₈Se₁₄", "family": "selector and phase-change alloys", "design": {"base": "Ge", "second": "Se", "second_percent": 14, "third": "Te", "third_percent": 28, "fourth": "Sb", "fourth_percent": 26}, "nominal_atomic_percent": {"Ge": 32.0, "Sb": 26.0, "Se": 14.0, "Te": 28.0}, "method": "One cell of this glass, which learned potentials quenched from the melt and DFT then relaxed. One cell's values scatter about the glass's. The melts were cooled under a load, which was chosen to bring six trial glasses near their measured densities. So fast a quench leaves more disorder than a real glass has, and the composition may really crystallise or unmix. VASP then calculated the cells in r²SCAN+rVV10 at one k-point, without spin. A cell counts as relaxed if no force is over 0.15 eV/Å. A learned potential proposes how the ions follow a strain or a field, and directions in which it slides are pinned. That can leave one cell's modulus a fifth too high. The moduli are Voigt's averages, an upper bound. Neighbours are counted within 0.4 Å of the sum of their covalent radii but not across four-membered rings, and their means are over the atoms. The mean bond length averages each kind of bond's median. The formation energy is from the elements' crystals and molecules, whose runs had their own cutoff and k-meshes, with no correction. The electrons' responses are plain r²SCAN's. The spectrum is of independent electrons on a finer mesh, with the empty bands raised by HSE06's shift. Tauc's line is fitted where α is 100,000 to 400,000 per cm. The index is at 1550 nm, from that spectrum alone. The index leaves out the defects' absorption, below the Tauc gap or under 0.25 eV in r²SCAN. A nearly gapless cell's index can be a fifth from the others'.", "check_against_measurements": {"summary": "Against measurements on chalcogenide films and glasses, this method's mean error, and its root-mean-square error in a change, were: density 3% low and 4% (32 cases, and 1 with no value); Young's modulus 14% low and 20% (32 cases); index 7% high and 11% (18 cases); dielectric constant κ 4% high and 24% (8 cases, and 2 with no value); Tauc gap 22% low and 29% (27 cases). Over amorphous materials of all sorts, they were 1% high and 2% for 50 bond lengths, and 1% high and 13% for 53 coordination numbers. Between like materials the Tauc gap did no better than predicting no change. There were too few cases to judge dielectric constant κ. No formation energy or thermal conductivity was compared.", "properties": {"density": {"bar": "met", "least_change_taken_as_resolved": "10%"}, "Young's modulus": {"bar": "missed, with an error in a change of 20%, against a bar of 13% and 44% for predicting no change", "least_change_taken_as_resolved": "22%"}, "refractive index": {"bar": "missed, with an error in a change of 11%, against a bar of 3.5% and 22% for predicting no change", "least_change_taken_as_resolved": "13%"}, "mean bond length": {"bar": "missed, with an error in a change of 2.7% among films, against a bar of 2% and 22% for predicting no change", "least_change_taken_as_resolved": "4%"}, "mean coordination number": {"bar": "missed, with an error in a change of 13% (15% among films), against a bar of 10% and 69% for predicting no change", "least_change_taken_as_resolved": "17%"}}, "failed": {"Tauc gap, between like materials": "an error in a change of 29%, against a bar of 9% and 24% for predicting no change"}}, "atoms_in_the_cell": {"Ge": 32, "Sb": 26, "Se": 14, "Te": 28}, "density_g_per_cm3": 5.517, "youngs_modulus_gpa": 28.75, "mean_coordination": 2.98, "mean_bond_length_angstrom": 2.702, "formation_energy_ev_per_atom": 0.036, "bulk_modulus_gpa": 21.187, "shear_modulus_gpa": 11.285, "failures": [], "structure_from_the_learned_potential": {"cubic_cell_side_angstrom": 14.481, "positions_angstrom": {"Ge": [[10.543, 13.853, 10.359], [13.877, 6.046, 12.359], [1.496, 5.649, 5.448], [8.31, 4.797, 4.906], [6.091, 8.726, 8.123], [4.099, 14.352, 13.678], [8.617, 14.361, 14.109], [13.757, 9.84, 7.348], [8.686, 10.584, 12.7], [8.955, 13.177, 6.961], [5.429, 6.729, 1.081], [5.834, 7.413, 6.014], [2.852, 11.752, 1.584], [10.326, 10.889, 0.166], [3.873, 8.488, 4.99], [12.669, 4.069, 11.473], [0.99, 9.387, 12.185], [10.06, 7.525, 7.34], [13.365, 1.603, 0.442], [6.055, 2.522, 9.505], [8.97, 7.023, 14.007], [3.333, 6.133, 8.568], [5.503, 13.535, 11.584], [13.093, 9.988, 12.238], [3.399, 0.876, 3.201], [9.644, 10.402, 10.299], [13.317, 1.234, 9.331], [13.363, 2.438, 4.73], [1.062, 0.725, 1.512], [10.336, 3.108, 11.992], [12.205, 10.342, 9.916], [10.572, 1.58, 0.779]], "Sb": [[2.183, 7.271, 3.331], [2.103, 2.105, 7.375], [4.436, 11.076, 5.146], [11.966, 7.729, 13.077], [14.267, 10.051, 1.532], [11.901, 0.651, 3.25], [6.96, 5.023, 8.998], [0.787, 11.961, 8.024], [1.726, 12.092, 5.291], [1.247, 7.172, 10.753], [13.268, 4.034, 1.587], [1.847, 2.948, 11.617], [12.823, 11.777, 14.165], [5.982, 4.17, 12.933], [12.047, 4.423, 5.946], [7.282, 0.261, 3.876], [5.51, 0.329, 8.026], [3.493, 0.063, 5.938], [10.777, 11.052, 4.726], [2.698, 10.0, 8.97], [14.059, 7.314, 8.287], [5.114, 11.21, 7.948], [4.176, 10.195, 14.302], [7.849, 1.089, 6.603], [12.615, 7.662, 1.401], [1.826, 8.552, 0.079]], "Se": [[7.451, 5.517, 0.969], [4.881, 7.65, 9.851], [12.596, 12.829, 9.835], [2.427, 7.93, 6.955], [13.764, 2.031, 12.44], [8.286, 11.278, 5.659], [8.399, 8.546, 9.086], [10.578, 13.668, 12.725], [7.383, 8.641, 13.005], [4.404, 3.936, 10.639], [8.678, 12.523, 9.428], [11.348, 10.085, 7.122], [7.014, 12.322, 13.268], [10.585, 5.208, 3.946]], "Te": [[10.031, 8.806, 1.779], [1.655, 13.298, 14.113], [3.387, 2.386, 14.033], [0.754, 5.311, 0.011], [13.907, 3.892, 9.141], [2.165, 0.666, 9.911], [2.585, 11.333, 11.507], [8.563, 5.178, 11.59], [10.527, 1.655, 9.163], [9.248, 2.217, 3.259], [14.149, 0.792, 6.685], [9.349, 12.746, 1.714], [5.561, 2.462, 3.391], [7.106, 1.277, 11.589], [11.596, 7.14, 9.648], [8.005, 7.53, 4.716], [14.378, 9.824, 4.74], [14.213, 13.451, 3.02], [10.753, 4.218, 0.124], [11.35, 13.563, 5.972], [5.063, 4.995, 6.615], [9.28, 4.67, 7.517], [3.98, 5.262, 2.632], [4.425, 6.574, 13.17], [5.615, 9.124, 2.066], [4.929, 13.568, 1.641], [13.503, 6.653, 5.11], [1.154, 3.254, 3.753]]}}, "structure_relaxed_by_dft": {"cubic_cell_side_angstrom": 14.518, "positions_angstrom": {"Ge": [[10.474, 13.892, 10.44], [13.897, 6.0, 12.467], [1.513, 5.671, 5.483], [8.273, 4.991, 4.914], [6.149, 8.819, 8.196], [4.179, 14.309, 13.688], [8.553, 14.367, 14.161], [13.951, 9.854, 7.366], [8.655, 10.5, 12.788], [9.005, 13.223, 7.015], [5.459, 6.727, 1.085], [5.896, 7.529, 6.086], [2.876, 11.686, 1.499], [10.338, 10.884, 0.151], [3.898, 8.578, 5.069], [12.762, 3.961, 11.578], [0.908, 9.356, 12.172], [10.121, 7.725, 7.325], [13.659, 1.543, 0.411], [6.089, 2.521, 9.474], [9.003, 6.928, 14.088], [3.37, 6.182, 8.56], [5.577, 13.451, 11.56], [13.042, 9.912, 12.281], [3.431, 0.787, 3.162], [9.536, 10.465, 10.418], [13.188, 1.209, 9.2], [13.33, 2.407, 4.56], [1.302, 0.701, 1.488], [10.408, 2.986, 12.07], [12.027, 10.31, 9.989], [10.164, 1.589, 0.999]], "Sb": [[2.227, 7.349, 3.375], [1.945, 2.181, 7.291], [4.491, 11.171, 5.198], [11.91, 7.64, 13.116], [14.203, 9.973, 1.514], [11.992, 0.563, 2.965], [7.026, 5.069, 9.041], [0.911, 12.035, 8.068], [1.752, 12.13, 5.316], [1.243, 7.064, 10.832], [13.341, 3.907, 1.67], [1.977, 3.063, 11.637], [12.849, 11.746, 14.195], [6.132, 4.15, 12.998], [12.034, 4.416, 5.823], [7.219, 0.268, 3.927], [5.414, 0.338, 7.992], [3.412, 0.103, 5.895], [10.786, 11.157, 4.769], [2.818, 10.099, 9.002], [14.085, 7.235, 8.416], [5.23, 11.333, 8.0], [4.244, 10.166, 14.201], [7.786, 1.082, 6.63], [12.651, 7.518, 1.371], [1.822, 8.607, 0.055]], "Se": [[7.471, 5.472, 1.044], [4.913, 7.683, 9.89], [12.502, 12.885, 9.776], [2.429, 8.003, 6.999], [14.0, 1.985, 12.483], [8.3, 11.337, 5.625], [8.427, 8.596, 9.151], [10.606, 13.796, 12.808], [7.386, 8.537, 13.085], [4.545, 4.027, 10.696], [8.564, 12.562, 9.626], [11.545, 10.304, 7.222], [6.991, 12.238, 13.312], [10.544, 5.212, 3.854]], "Te": [[10.091, 8.795, 1.774], [1.705, 13.32, 14.12], [3.495, 2.336, 14.03], [0.722, 5.418, 0.152], [13.939, 3.89, 9.178], [2.213, 0.822, 9.887], [2.412, 11.425, 11.546], [8.713, 5.142, 11.609], [10.473, 1.641, 9.157], [9.175, 2.285, 3.418], [14.099, 0.739, 6.613], [9.275, 12.694, 1.707], [5.494, 2.45, 3.399], [7.156, 1.192, 11.499], [11.566, 7.302, 9.71], [8.072, 7.724, 4.775], [14.483, 9.825, 4.758], [14.315, 13.443, 2.835], [10.834, 4.07, 0.167], [11.158, 13.863, 5.65], [5.11, 5.095, 6.685], [9.358, 4.865, 7.506], [3.965, 5.315, 2.642], [4.53, 6.505, 13.174], [5.597, 9.152, 2.015], [4.967, 13.526, 1.68], [13.544, 6.625, 5.03], [1.203, 3.269, 3.821]]}}, "run_times": ["melt and quench on a learned NEP in LAMMPS, and an anneal on PET-MAD-S 1.6, 6 runs (100 atoms): 694 to 1,332 s each on 4 vCPUs (AMD EPYC, Intel Xeon).", "r²SCAN+rVV10 relaxation in VASP, 6 runs (100 atoms): 519 to 1,169 s each on 16 vCPUs (AMD EPYC).", "r²SCAN response to a field in VASP, with no result, 3 runs: 57 to 154 s each on 16 vCPUs (AMD EPYC, Intel Xeon).", "r²SCAN+rVV10 elastic constants in VASP, 6 runs (100 atoms): 714 to 1,047 s each on 16 vCPUs (AMD EPYC).", "HSE06 levels in VASP, 4 runs (100 atoms): 141 to 250 s each on 16 vCPUs (AMD EPYC, Intel Xeon).", "r²SCAN optical spectrum in VASP, 4 runs (100 atoms): 375 to 1,106 s each on 16 vCPUs (AMD EPYC, Intel Xeon).", "r²SCAN response to a field in VASP (100 atoms): 3,101 s on 16 vCPUs (AMD EPYC).", "r²SCAN+rVV10 force constants in VASP (100 atoms): 501 s on 16 vCPUs (Intel Xeon)."]}